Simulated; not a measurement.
{"material": "amorphous Zn₇₈W₁₅In₇ oxide", "nominal_atomic_percent": {"In": 3.0, "O": 57.17, "W": 6.42, "Zn": 33.4}, "how_its_cells_were_made": "The learned potential PET-MAD-S 1.6 cooled 6 melts of about 101 atoms (starting temperature 2200 to 2300 K) at 49 to 51 K/ps, with its pressure corrected to DFT's, to 45% of their starting temperature, and then to 300 K in a few ps. VASP, in r²SCAN+rVV10 without spin, then relaxed each glass's atoms and volume at 0 K. Springs kept the hot anions from pairing. So fast a quench leaves more disorder than a real glass has, and the composition may really crystallise or unmix.", "cell": "Number 2 of 6. One cell's values scatter about the glass's.", "atoms_in_the_cell": {"In": 2, "O": 58, "W": 7, "Zn": 34}, "structure": {"method": "A learned potential's quench, last relaxed in r²SCAN+rVV10 by our DFT code.", "cubic_cell_side_angstrom": 10.706, "positions_angstrom": {"In": [[7.35, 10.0, 9.79], [10.67, 5.77, 8.64]], "O": [[10.28, 4.48, 10.2], [4.13, 0.57, 7.3], [10.28, 6.92, 1.6], [0.17, 7.72, 7.38], [4.99, 5.05, 2.92], [3.19, 2.87, 2.96], [9.49, 2.69, 4.38], [9.24, 9.81, 6.29], [8.61, 5.72, 8.21], [9.97, 2.45, 6.91], [9.67, 1.57, 1.12], [7.67, 7.7, 3.29], [1.54, 3.5, 5.08], [4.56, 5.86, 0.32], [3.23, 8.34, 8.39], [8.36, 4.58, 2.3], [4.7, 0.63, 4.75], [2.15, 2.93, 7.76], [1.03, 1.61, 9.89], [5.58, 6.18, 5.77], [7.63, 4.58, 5.98], [7.2, 2.82, 8.47], [6.97, 4.24, 10.67], [6.5, 1.1, 10.49], [4.67, 10.57, 2.21], [1.81, 0.17, 2.13], [0.84, 10.42, 7.69], [3.28, 5.41, 7.82], [1.77, 0.74, 5.23], [8.65, 8.5, 8.77], [0.18, 9.16, 9.93], [0.43, 3.91, 2.01], [3.46, 0.58, 10.41], [7.94, 6.78, 0.26], [10.31, 5.76, 4.47], [9.99, 9.72, 3.48], [0.6, 5.0, 6.88], [3.96, 9.01, 6.0], [4.6, 3.08, 9.17], [3.99, 3.56, 5.79], [6.03, 6.64, 8.29], [4.53, 7.86, 3.18], [2.47, 5.57, 2.36], [7.59, 0.39, 3.49], [6.31, 9.29, 5.23], [5.13, 3.03, 1.13], [6.33, 2.89, 3.88], [8.46, 9.56, 0.8], [2.6, 6.06, 5.49], [8.07, 7.37, 6.08], [6.91, 1.07, 6.37], [1.51, 8.21, 4.18], [6.15, 9.69, 8.03], [2.91, 8.64, 0.77], [5.8, 8.61, 0.07], [2.72, 3.87, 0.26], [9.1, 0.28, 8.83], [1.49, 6.39, 9.97]], "W": [[2.48, 4.27, 6.59], [7.34, 6.1, 6.99], [3.76, 4.11, 1.85], [5.55, 10.53, 6.47], [3.21, 10.38, 1.18], [6.18, 2.77, 9.91], [9.99, 9.3, 7.81]], "Zn": [[1.03, 4.64, 3.63], [8.41, 1.64, 7.6], [3.24, 1.94, 4.78], [5.01, 8.35, 9.0], [0.56, 1.68, 8.05], [0.74, 6.89, 5.64], [7.78, 1.92, 4.76], [0.11, 8.09, 2.89], [6.1, 7.41, 4.38], [5.82, 1.13, 3.18], [3.21, 5.44, 9.72], [9.67, 4.24, 5.77], [10.37, 0.29, 10.47], [4.52, 7.5, 1.28], [8.22, 9.43, 4.51], [8.98, 0.14, 2.2], [1.87, 8.29, 9.71], [6.33, 6.13, 10.16], [5.57, 4.36, 4.94], [2.96, 6.88, 3.76], [8.76, 5.04, 0.43], [1.1, 10.16, 4.07], [0.27, 1.87, 5.28], [9.49, 2.98, 2.5], [8.94, 6.21, 3.16], [3.9, 7.11, 6.7], [2.88, 2.29, 9.6], [7.22, 8.16, 1.49], [0.88, 5.58, 0.97], [0.41, 2.92, 0.38], [2.64, 9.95, 7.15], [9.53, 8.0, 0.08], [4.3, 9.51, 4.13], [6.58, 4.0, 2.27]]}}, "density": {"method": "The volume that VASP's r²SCAN+rVV10 gave after the learned potential's quench.", "known_error": "It was 4% from the measured density (root mean square) in 45 oxide glasses and dense films.", "g_per_cm3": 6.32}, "thermal_conductivity": {"method": "Calculated by the harmonic theory of Allen and Feldman, in r²SCAN+rVV10 without spin, by our plane-wave PAW DFT code. That relaxed the cell's atoms again at its volume, to 0.003 eV/Å, and found its force constants by perturbation theory, at 500 eV and Γ. They were interpolated to 4×4×4 wavevectors, with the long-ranged forces of the Born charges. A mode's diffusivity sums its couplings to the others by the heat flux, and we gave that sum's delta function a Gaussian's standard deviation of 0.92 meV, which is four spacings of the lower half of the modes. The modes have Bose–Einstein statistics, and the structure is frozen at every temperature. Anharmonicity, the long free paths of sound waves, any electrons' heat and a film's interfaces are left out.", "known_error": "It usually reads low, and it failed its check on films. For about 55 bulk oxide glasses at room temperature, it gave a median 0.8 of the measured value, and 0.65 to 1.1 for eight in ten. About a quarter of those were measured as diffusivities, which we multiplied by our own heat capacities. For 19 oxide and nitride films the median was 0.8 too, but that range was 0.5 to 1.6, and it predicted the changes between one laboratory's films no better than assuming none. In–Zn and In–Ga–Zn oxides read 0.45 to 0.75, and no oxide of Hf or Zr could be checked. Other temperatures are nearly unchecked, and the cold values can be much lower still, as Si₃N₄'s was at 100 K.", "at_300_k_w_per_m_k": 0.722, "along_x_y_and_z_at_300_k_w_per_m_k": [0.745, 0.69, 0.732], "by_temperature_w_per_m_k": {"100 K": 0.428, "150 K": 0.549, "200 K": 0.629, "250 K": 0.684, "300 K": 0.722, "400 K": 0.768, "500 K": 0.794, "600 K": 0.809}}, "dielectric_response": {"method": "Perturbation theory in r²SCAN+rVV10 by our DFT code, on a shifted 2×2×2 mesh, with the ions' part from the harmonic modes at Γ. One soft mode can dominate that part in a cell.", "known_error": "These weren't themselves checked against measurements. In 356 oxide cells both constants were a median 2% above those of a method in VASP, whose static constant erred by about 25% against measured oxides. That one was 1.6 to 1.8 times too high for five of nine films with much La or Zr, and only 0.4 to 0.6 of the four highest measured constants, those of Nb₂O₅, SrTa₂O₆, LaLuO₃ and a bismuth borate.", "electronic_dielectric_constant": 4.26, "static_dielectric_constant": 15.1, "mean_born_charges_e": {"In": 3.51, "O": -2.08, "W": 5.54, "Zn": 2.2}}, "run_times": ["r²SCAN+rVV10 relaxation, perturbation theory with a field and Allen–Feldman sums in our DFT code (101 atoms): 583 s on 16 vCPUs (AMD EPYC)."]}